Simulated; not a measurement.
{"formula": "AgS2O6F2", "space_group": "P2_1/c", "property": "phonon spectrum", "method": {"name": "harmonic phonons by finite displacements in r²SCAN", "program": "The DFT code for the forces and phonopy 4.13 for the interpolation, with our own scripts for the force constants and sums", "known_error": "In our tests of r²SCAN on magnetic insulators, mostly with a U, the highest optical frequency at Γ, without any longitudinal shift, was typically 1% from the measured one and at worst 35% (17 crystals), and the entropy, which lacks the spins' part, up to 22% too low (4)."}, "notes": ["The force constants are from frozen waves at 8 distinct wavevectors, on a superlattice that is at least 15 Å across.", "The LO–TO splitting is from Born charges and ε∞ found by perturbation theory with PBEsol+U, on the crystal as relaxed in PBEsol+U, with a U of 5 eV on Ag, so the longitudinal modes and the highest frequency are less sure than the rest.", "The sums over the modes are given whether or not the crystal survives to each temperature, and leave out anharmonicity, thermal expansion and the spins' part.", "An instability between the calculated wavevectors could be missed, as could a weak one to a uniform strain.", "The Debye temperature is that of a Debye spectrum with the same mean frequency, and can lie far from the usual one, which rests on the sound waves.", "Wavevectors q are in the reciprocal axes of the conventional cell.", "The remaining notes are on the crystal's structure and ground state.", "r²SCAN can choose the wrong magnetic order, or give one to a crystal that really has none."], "caution": "Some of these results are doubtful; see the notes after them.", "structure": {"cell": {"a": 10.24, "b": 7.819, "c": 8.965, "beta": 113.46}, "sites": [["Ag", "2a", 0, 0, 0], ["Ag", "2d", 0.5, 0, 0.5], ["S", "4e", 0.1467, 0.2193, 0.3306], ["S", "4e", 0.344, 0.7344, 0.2034], ["O", "4e", 0.0255, 0.2045, 0.174], ["O", "4e", 0.1465, 0.1186, 0.9108], ["O", "4e", 0.2101, 0.6906, 0.6798], ["O", "4e", 0.282, 0.1744, 0.3311], ["O", "4e", 0.3515, 0.6641, 0.0567], ["O", "4e", 0.4709, 0.6641, 0.7957], ["F", "4e", 0.114, 0.0833, 0.4392], ["F", "4e", 0.3585, 0.5747, 0.3134]], "relaxed_in": "r²SCAN", "starting_structure": "a calculated one from the Materials Project"}, "values": {"has_imaginary_modes": false, "highest_frequency_cm-1": 1341, "optical_frequencies_at_gamma_cm-1": [35, 39, 42, 47, 47, 51, 54, 54, 57, 59, 64, 64, 68, 71, 73, 76, 76, 80, 81, 85, 87, 88, 92, 92, 94, 97, 101, 108, 109, 110, 110, 110, 111, 114, 114, 120, 123, 126, 127, 134, 135, 136, 155, 161, 173, 200, 202, 211, 217, 217, 223, 232, 236, 246, 247, 251, 259, 400, 402, 404, 405, 408, 410, 411, 411, 413, 415, 418, 419, 422, 424, 424, 426, 538, 539, 541, 541, 542, 542, 546, 547, 561, 564, 568, 569, 571, 572, 573, 574, 576, 579, 583, 584, 586, 587, 593, 593, 780, 784, 787, 793, 797, 801, 803, 821, 1054, 1054, 1057, 1059, 1061, 1061, 1064, 1065, 1116, 1128, 1136, 1140, 1144, 1145, 1203, 1216, 1292, 1296, 1298, 1300, 1308, 1311, 1317, 1339], "frequencies_at_zone_boundary_cm-1": {"q = (1/2, 0, 0)": [24, 24, 26, 31, 41, 42, 48, 51, 52, 52, 52, 57, 57, 58, 60, 66, 66, 71, 79, 80, 83, 84, 86, 87, 88, 92, 95, 96, 97, 98, 104, 106, 109, 112, 115, 116, 116, 118, 121, 122, 128, 129, 129, 130, 138, 160, 166, 167, 201, 204, 211, 211, 221, 224, 232, 236, 246, 250, 251, 260, 400, 402, 404, 405, 408, 410, 411, 412, 412, 416, 417, 421, 421, 422, 424, 426, 538, 539, 541, 541, 542, 542, 546, 548, 562, 564, 570, 570, 570, 572, 573, 574, 577, 579, 582, 583, 587, 591, 593, 594, 780, 785, 787, 793, 794, 797, 813, 817, 1054, 1058, 1059, 1061, 1062, 1062, 1062, 1065, 1117, 1128, 1138, 1142, 1142, 1146, 1204, 1217, 1296, 1298, 1303, 1305, 1312, 1314, 1339, 1341], "q = (0, 0, 1/2)": [25, 25, 30, 30, 43, 43, 47, 47, 52, 52, 58, 58, 60, 60, 63, 63, 68, 68, 74, 74, 81, 81, 84, 84, 93, 93, 94, 94, 99, 99, 105, 105, 110, 110, 113, 113, 118, 118, 120, 120, 126, 126, 131, 131, 156, 156, 168, 168, 206, 206, 208, 208, 230, 230, 236, 236, 247, 247, 254, 254, 405, 405, 406, 406, 410, 410, 410, 410, 415, 415, 416, 416, 422, 422, 424, 424, 540, 540, 541, 541, 543, 543, 546, 546, 567, 567, 568, 568, 571, 571, 574, 574, 580, 580, 584, 584, 586, 586, 593, 593, 784, 784, 793, 793, 801, 801, 810, 810, 1054, 1054, 1058, 1058, 1063, 1063, 1063, 1063, 1130, 1130, 1135, 1135, 1179, 1179, 1217, 1217, 1295, 1295, 1304, 1304, 1311, 1311, 1324, 1324], "q = (1/2, 0, 1/2)": [26, 26, 34, 34, 37, 37, 43, 43, 54, 54, 55, 55, 59, 59, 65, 65, 71, 71, 77, 77, 84, 84, 84, 84, 91, 91, 95, 95, 98, 98, 106, 106, 111, 111, 112, 112, 115, 115, 120, 120, 124, 124, 132, 132, 156, 156, 168, 168, 204, 204, 208, 208, 229, 229, 236, 236, 247, 247, 255, 255, 405, 405, 406, 406, 409, 409, 410, 410, 415, 415, 416, 416, 421, 421, 424, 424, 540, 540, 541, 541, 543, 543, 546, 546, 566, 566, 569, 569, 571, 571, 572, 572, 580, 580, 585, 585, 586, 586, 592, 592, 783, 783, 794, 794, 801, 801, 811, 811, 1054, 1054, 1058, 1058, 1061, 1061, 1066, 1066, 1129, 1129, 1136, 1136, 1186, 1186, 1199, 1199, 1299, 1299, 1306, 1306, 1313, 1313, 1321, 1321], "q = (0, 1/2, 0)": [28, 28, 34, 34, 37, 37, 44, 44, 51, 51, 55, 55, 59, 59, 61, 61, 74, 74, 78, 78, 82, 82, 87, 87, 88, 88, 96, 96, 100, 100, 106, 106, 110, 110, 113, 113, 116, 116, 120, 120, 122, 122, 130, 130, 152, 152, 165, 165, 208, 208, 212, 212, 230, 230, 240, 240, 244, 244, 255, 255, 406, 406, 406, 406, 408, 408, 409, 409, 413, 413, 417, 417, 423, 423, 424, 424, 539, 539, 540, 540, 543, 543, 547, 547, 564, 564, 569, 569, 571, 571, 573, 573, 580, 580, 583, 583, 587, 587, 592, 592, 782, 782, 791, 791, 804, 804, 815, 815, 1056, 1056, 1057, 1057, 1060, 1060, 1066, 1066, 1127, 1127, 1137, 1137, 1183, 1183, 1207, 1207, 1292, 1292, 1302, 1302, 1314, 1314, 1323, 1323], "q = (1/2, 1/2, 1/2)": [30, 30, 31, 31, 34, 34, 45, 45, 47, 47, 61, 61, 65, 65, 69, 69, 70, 70, 76, 76, 76, 76, 88, 88, 90, 90, 96, 96, 101, 101, 107, 107, 110, 110, 113, 113, 117, 117, 120, 120, 125, 125, 133, 133, 158, 158, 171, 171, 200, 200, 209, 209, 220, 220, 234, 234, 247, 247, 256, 256, 403, 403, 406, 406, 411, 411, 412, 412, 413, 413, 416, 416, 422, 422, 424, 424, 540, 540, 542, 542, 544, 544, 546, 546, 567, 567, 567, 567, 570, 570, 574, 574, 579, 579, 583, 583, 587, 587, 593, 593, 784, 784, 794, 794, 801, 801, 812, 812, 1055, 1055, 1057, 1057, 1059, 1059, 1066, 1066, 1138, 1138, 1146, 1146, 1177, 1177, 1196, 1196, 1295, 1295, 1312, 1312, 1312, 1312, 1317, 1317], "q = (1/2, 1/2, 0)": [30, 30, 32, 32, 36, 36, 45, 45, 51, 51, 52, 52, 59, 59, 68, 68, 73, 73, 73, 73, 84, 84, 86, 86, 88, 88, 96, 96, 101, 101, 106, 106, 110, 110, 112, 112, 120, 120, 120, 120, 124, 124, 131, 131, 151, 151, 164, 164, 208, 208, 211, 211, 231, 231, 239, 239, 244, 244, 252, 252, 406, 406, 406, 406, 408, 408, 410, 410, 414, 414, 416, 416, 423, 423, 424, 424, 540, 540, 540, 540, 543, 543, 547, 547, 565, 565, 568, 568, 571, 571, 573, 573, 580, 580, 584, 584, 587, 587, 592, 592, 782, 782, 791, 791, 805, 805, 813, 813, 1055, 1055, 1058, 1058, 1061, 1061, 1064, 1064, 1127, 1127, 1137, 1137, 1186, 1186, 1194, 1194, 1303, 1303, 1306, 1306, 1313, 1313, 1316, 1316], "q = (0, 1/2, 1/2)": [31, 31, 33, 33, 43, 43, 44, 44, 50, 50, 57, 57, 60, 60, 63, 63, 74, 74, 76, 76, 82, 82, 82, 82, 92, 92, 93, 93, 103, 103, 106, 106, 110, 110, 116, 116, 117, 117, 121, 121, 126, 126, 126, 126, 163, 163, 168, 168, 204, 204, 205, 205, 221, 221, 233, 233, 248, 248, 255, 255, 404, 404, 405, 405, 411, 411, 411, 411, 414, 414, 415, 415, 422, 422, 424, 424, 540, 540, 541, 541, 544, 544, 546, 546, 567, 567, 567, 567, 572, 572, 573, 573, 579, 579, 582, 582, 588, 588, 592, 592, 784, 784, 794, 794, 804, 804, 810, 810, 1056, 1056, 1056, 1056, 1061, 1061, 1064, 1064, 1139, 1139, 1143, 1143, 1182, 1182, 1193, 1193, 1297, 1297, 1299, 1299, 1319, 1319, 1319, 1319]}, "dispersion_cm-1": {"(ζ, 0, 0)": {"ζ = 0": [0, 0, 0, 35, 39, 43, 47, 47, 51, 54, 55, 57, 59, 64, 65, 68, 71, "…", 1308, 1311, 1317, 1333, 1339], "ζ = 1/4*": [12, 15, 24, 32, 38, 43, 48, 48, 51, 52, 56, 57, 58, 62, 65, "…", 1309, 1310, 1316, 1336, 1340], "ζ = 1/2": [24, 24, 26, 31, 41, 42, 48, 51, 52, 52, 52, 57, 57, 58, 60, 66, "…", 1305, 1312, 1314, 1339, 1341]}, "(0, ζ, 0)": {"ζ = 0": [0, 0, 0, 35, 39, 43, 47, 48, 51, 54, 55, 57, 59, 64, 64, 68, 71, "…", 1301, 1309, 1311, 1317, 1339], "ζ = 1/4*": [12, 20, 27, 36, 39, 39, 41, 47, 50, 54, 55, 58, 60, 60, 61, 66, "…", 1304, 1310, 1314, 1317, 1334], "ζ = 1/2": [28, 28, 34, 34, 37, 37, 44, 44, 51, 51, 55, 55, 59, 59, 61, 61, 74, 74, 78, 78, 82, 82, 87, 87, 88, 88, 96, 96, 100, 100, "…", 1207, 1207, 1291, 1291, 1302, 1302, 1314, 1314, 1323, 1323]}, "(0, 0, ζ)": {"ζ = 0": [0, 0, 0, 35, 39, 43, 47, 47, 51, 54, 55, 57, 59, 64, 64, 68, 71, "…", 1300, 1308, 1311, 1317, 1339], "ζ = 1/4*": [8, 15, 30, 37, 38, 39, 46, 49, 50, 53, 56, 59, 60, 64, 65, "…", 1303, 1309, 1311, 1317, 1334], "ζ = 1/2": [25, 25, 30, 30, 43, 43, 47, 47, 52, 52, 58, 58, 60, 60, 63, 63, 68, 68, 74, 74, 81, 81, 84, 84, 93, 93, 94, 94, 99, 99, "…", 1217, 1217, 1295, 1295, 1304, 1304, 1311, 1311, 1324, 1324]}}, "density_of_states": {"bin_width_cm-1": 100, "percent_of_modes": [22, 14, 9, 0, 12, 18, 0, 3, 3, 0, 6, 5, 2, 5]}, "mean_frequency_cm-1": 468, "mean_frequency_by_element_cm-1": {"Ag": 129, "S": 660, "O": 504, "F": 340}, "debye_temperature_of_the_mean_frequency_K": 898, "widest_gap_cm-1": 233, "branch_groups": [{"branches": 48, "range_cm-1": [0, 175], "kinetic_energy_percent": {"O": 44, "F": 24, "Ag": 18, "S": 14}}, {"branches": 12, "range_cm-1": [200, 266], "kinetic_energy_percent": {"O": 64, "Ag": 24}}, {"branches": 16, "range_cm-1": [400, 426], "kinetic_energy_percent": {"O": 68, "F": 29}}, {"branches": 8, "range_cm-1": [538, 548], "kinetic_energy_percent": {"O": 56, "F": 26, "S": 17}}, {"branches": 16, "range_cm-1": [561, 594], "kinetic_energy_percent": {"O": 70, "S": 21}}, {"branches": 8, "range_cm-1": [780, 821], "kinetic_energy_percent": {"F": 51, "S": 39, "O": 10}}, {"branches": 8, "range_cm-1": [1054, 1066], "kinetic_energy_percent": {"O": 85, "S": 15}}, {"branches": 8, "range_cm-1": [1116, 1220], "kinetic_energy_percent": {"O": 58, "S": 42}}, {"branches": 8, "range_cm-1": [1290, 1341], "kinetic_energy_percent": {"O": 57, "S": 43}}], "zero_point_energy_meV_per_atom": 87.1, "vibrational_free_energy_meV_per_atom": {"50 K": 86, "100 K": 83, "200 K": 69, "298 K": 49, "600 K": -46, "1000 K": -222}, "vibrational_entropy_J_per_K_mol_atoms": {"50 K": 3.9, "100 K": 9.1, "200 K": 16.9, "298 K": 22.9, "600 K": 36.4, "1000 K": 47.9}, "isochoric_heat_capacity_J_per_K_mol_atoms": {"50 K": 5.6, "100 K": 9.2, "200 K": 13.6, "298 K": 16.7, "600 K": 21.5, "1000 K": 23.5}, "isochoric_specific_heat_at_298_K_J_per_g_K": 0.6, "mean_on_site_force_constant_N_per_m": {"Ag": 164, "S": 1220, "O": 389, "F": 215}, "rms_displacement_along_one_axis_at_298_K_Å": null, "rms_displacement_along_one_axis_at_0_K_Å": null, "rms_displacement_by_axis_at_298_K_Å": null}, "ground_state": {"method": "r²SCAN", "program": "dft", "energy_above_hull_meV_per_atom": 0, "magnetic_order": "ferromagnetic", "kind_of_order_is_decided_in_this_method": false}, "notes_on_the_results": {"notes": ["No mode is imaginary at the wavevectors that were calculated. Between them the interpolation dips to 14i cm⁻¹ in a few modes, which is probably its own error. Calculated directly at q = (0, 1/5, 1/5), where it gave 13i, the lowest mode is 13 cm⁻¹.", "The optical frequencies at Γ are without the shift of the longitudinal modes, which takes none above the highest.", "The zone's boundary is listed only where a wave doubles the cell. The softest mode there has 36% of its kinetic energy on Ag, 30% on O, 20% on S and 14% on F, and moves the atoms mostly along c.", "The displacements are unsettled and may be far off, and the sums at 50 to 200 K are less sure than the rest, since they rest on the longest waves, which the interpolation makes too soft.", "The forces are those of its calculated ferromagnetic order at 0 K.", "The dispersion's lines are in the reciprocal axes of the conventional cell, and run from Γ up to the wave that doubles the primitive cell. A point with * is interpolated, which is least sure for the lowest branches, and can make a real mode imaginary. At ζ = 0 the longitudinal modes have their shift for that direction. Here the interpolation may well make the lowest modes too soft. Only the lowest and the highest modes are listed, and … stands for the rest.", "The remaining notes are on the crystal's structure and ground state.", "The magnetic order is undecided, since the lowest states are too close to rank with confidence.", "Without a U, the gap in r²SCAN of a compound with moments on an open d shell can be several times too narrow."]}, "run_times": {"this_property": ["r²SCAN single point, 308 runs (spin-polarised): from 1.7 min (44 atoms, 128 k-points) to 12 min (88 atoms, 4×4×4 k-mesh) on 16 vCPUs, summing to 31 h.", "r²SCAN single point, 66 runs (220 atoms, 24 k-points, spin-polarised): 8.4 to 15 min each on 32 vCPUs (AMD EPYC), summing to 12 h.", "PBEsol+U single point, 3 runs (44 atoms, spin-polarised): from 12 s (16 k-points) to 39 s (64 k-points) on 16 vCPUs (AMD EPYC), summing to 66 s.", "PBEsol+U search for the lowest filling of the orbitals (44 atoms, 6 k-points, spin-polarised, light settings): 2.4 min on 4 vCPUs (AMD EPYC).", "PBEsol+U relaxation, 3 runs (44 atoms, spin-polarised): from 46 s (30 k-points, 4 steps) to 50 s (30 k-points, 7 steps) on 16 vCPUs (AMD EPYC), summing to 2.4 min.", "PBEsol+U single point with band energies, 2 runs (44 atoms, 64 k-points, spin-polarised): 42 s (bands at 11 k-points) and 78 s (bands at 76 k-points) on 16 vCPUs (AMD EPYC).", "PBEsol+U DFPT permittivity and Born charges with their ground state (44 atoms, 36 k-points, further k-points of its own for the field's response, spin-polarised): 3.9 min on 16 vCPUs (AMD EPYC).", "phonopy, phonon spectrum and thermal properties from given force constants (44 atoms): 15 s on 4 vCPUs (AMD EPYC).", "phonopy, phonon density of states from given force constants (44 atoms): 5 s on 4 vCPUs (AMD EPYC).", "phonopy, phonon dispersion from given force constants (44 atoms): 2 s on 4 vCPUs (AMD EPYC).", "Together these used 872 vCPU-hours."]}}